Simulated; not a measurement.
{"formula": "MoI3", "space_group": "P6_3/mcm", "property": "altermagnetism and spin splitting", "method": {"name": "r²SCAN+U+rVV10 (U = 2.7 eV on Mo)", "program": "dft", "known_error": "Its classing of a given order agreed with a second analysis for all 137 antiferromagnets in our tests, and r²SCAN overstated the largest splitting by 40% in the one metal that we set against photoemission (Yang et al., arXiv:2405.12575)."}, "notes": ["These values belong to the calculated collinear order, which may well not be the real one, and another order would have others.", "The remaining notes are on the crystal's structure and ground state.", "r²SCAN+U+rVV10 can choose the wrong magnetic order, or give one to a crystal that really has none."], "caution": "The crystal's structure or ground state is in some doubt; see the notes after the results.", "structure": {"cell": {"a": 7.135, "c": 6.811}, "sites": [["Mo", "2b", 0, 0, 0], ["I", "6g", 0.3168, 0, 0.25]], "relaxed_in": "r²SCAN+U+rVV10 (U = 2.7 eV on Mo)", "starting_structure": "a calculated one from the Open Quantum Materials Database"}, "values": {"is_altermagnet": true, "largest_spin_moment_within_a_sphere_μB": 2.47, "wave_type": "g", "mean_splitting_in_the_top_1_eV_of_filled_states_eV": 0.035, "mean_splitting_in_the_bottom_1_eV_of_empty_states_eV": 0.083, "largest_splitting_in_those_filled_states_eV": 0.243, "is_clearly_below_other_sorts_of_order": false, "best_other_order_less_best_altermagnet_meV_per_magnetic_atom": 0.1}, "ground_state": {"method": "r²SCAN+U+rVV10", "program": "dft", "energy_above_hull_meV_per_atom": 26, "magnetic_order": "antiferromagnetic"}, "notes_on_the_results": {"notes": ["In the calculated order, spins are opposed in all of the Mo–Mo pairs at 3.41 Å. The real crystal's pattern can be another.", "It is an altermagnet, of g-wave type. No translation or inversion takes one spin's atoms to the other's, but a sixfold screw rotation does. So the two spins' bands are split, with a sign that changes across four surfaces through Γ. Of the orders that were searched, the best that isn't an altermagnet lies within 0.5 meV per Mo of it, which is too close to rank. The two oppose about the same shares of the near pairs of spins, so a list of orders by those shares may show them as one. An order that alternates from cell to cell is no altermagnet. For each of the 3 distinct ways to double the cell, the one that is most like this order was also run, with no atom moved from this order's own relaxed structure. The lowest of those, which alternates across the (100) planes, lies within 0.5 meV per Mo of it, which is too close to rank. The energy that is given for the best other order counts the lowest of the doubled cells too.", "The splittings leave out spin–orbit coupling, and are between each band and the same band of the other spin at its k-point. A mean splitting is over a mesh of 251 k-points that is skewed to keep off the planes where symmetry allows no splitting. The largest splitting found in the top 1 eV of the filled states is 0.24 eV, between −1.08 and −0.84 eV from the valence top, at a point near k = (0.34, 0.28, 0.33). Bands are paired in order of energy, which understates a splitting where they cross. Here k is in the reciprocal axes of the conventional cell.", "The remaining notes are on the crystal's structure and ground state.", "The crystal's relaxation began in space group Pmmn with 16 atoms in the primitive cell, and ended within 0.03 Å of the higher symmetry of space group P6_3/mcm.", "The crystal lies 26 meV per atom above another structure of this formula, one built by analogy with a form of CrI₃, in space group P3_112.", "A U works against bonds between atoms of Mo or W, and favours moments in their place. In this crystal, atoms of Mo or W have moments, and their polyhedra share edges or faces. Not all such neighbours really bond. But if these do, their moments, their couplings and the gap may be false, and a form with shorter bonds may be more stable.", "The gap in r²SCAN+U+rVV10 may be too narrow, but a U on Mo or W can also open a gap in a crystal that is really a metal."]}, "run_times": {"this_property": ["r²SCAN+U+rVV10 single point with band energies (8 atoms, 128 k-points, bands at 125 k-points, spin-polarised): 28 s on 16 vCPUs (Intel Xeon).", "r²SCAN+U+rVV10 single point (8 atoms, 64 k-points, spin-polarised): 24 s on 4 vCPUs (AMD EPYC).", "r²SCAN+U+rVV10 single point, 3 runs (16 atoms, 32 k-points, spin-polarised): 11 to 19 s each on 16 vCPUs (AMD EPYC), summing to 45 s.", "Together these used 21 vCPU-minutes."]}}